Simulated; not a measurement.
{"formula": "Y5Nb2O12", "space_group": "C2/m", "property": "refractive index and optical absorption", "method": {"name": "r²SCAN by independent particles, moved to HSE06's gap, without excitons, local fields, phonons or spin–orbit coupling", "program": "dft", "known_error": "We have no test on magnets, and in our tests on 54 other crystals with direct gaps over 1.2 eV, it missed the refractive index measured below the gap by 3% on average."}, "notes": ["In a magnet one shift for all transitions is crude, and those within an ion's own shell, which colour many such crystals, are missing.", "The onsets share the error of HSE06's gap. We have no test on such magnets, and in our tests on 44 magnetic insulators of 3d metals HSE06 missed the measured gap by 0.7 eV on average.", "The remaining notes are on the crystal's structure and ground state.", "r²SCAN can choose the wrong magnetic order, or give one to a crystal that really has none."], "caution": "Some of these results are doubtful; see the notes after them.", "structure": {"cell": {"a": 12.321, "b": 5.88, "c": 7.391, "beta": 107.57}, "sites": [["Y", "2a", 0, 0, 0], ["Y", "4i", 0.3021, 0, 0.1372], ["Y", "4i", 0.3095, 0, 0.6753], ["Nb", "4h", 0, 0.2368, 0.5], ["O", "4i", 0.0008, 0, 0.3043], ["O", "4i", 0.4993, 0, 0.6903], ["O", "8j", 0.1541, 0.2509, 0.074], ["O", "8j", 0.1652, 0.2652, 0.5846]], "relaxed_in": "r²SCAN", "starting_structure": "a calculated one from the Alexandria database"}, "values": {"refractive_index_at_long_wavelengths": 2.2, "electronic_permittivity": 4.88, "refractive_index_at_589_nm": 1.44, "refractive_index_at_589_nm_by_polarisation": {"along b": 0.49, "along c": 1.71, "perpendicular to the bc plane": 2.14}, "birefringence_at_long_wavelengths": 0.42, "birefringence_at_589_nm": 1.65, "abbe_number": null, "onset_of_direct_absorption_at_1_per_μm_eV": 1.74, "onset_above_band_gap_eV": 0.01, "onset_of_direct_absorption_at_10_per_μm_eV": 1.74, "direct_absorption_at_589_nm_per_μm": 4.9, "efficiency_of_an_ideal_solar_cell_0.5_μm_thick_by_direct_absorption_percent": 15.3}, "ground_state": {"method": "r²SCAN", "program": "dft", "energy_above_hull_meV_per_atom": 17, "magnetic_order": "antiferromagnetic"}, "notes_on_the_results": {"notes": ["Every transition is moved up by 0.83 eV, which makes the least direct gap 1.74 eV, as in HSE06. That is also its band gap, to within 0.02 eV.", "The transition across r²SCAN's least direct gap is weak: its Kane energy 2|p|²/m is 0.44 eV, as a mean over polarisations. No transition at that point up to 3.0 eV higher has a mean Kane energy of 1 eV. But absorption is strong just above that gap, so the transition across the least direct gap doesn't describe the edge.", "Some polarisation reaches 1 per μm at 1.74 eV, but from 2.18 to 3.04 eV none does, and only at 4.70 eV do they all.", "Up to 9 eV, the mean ε₂, smoothed, has peaks of 5.8 at 1.8 eV, 2.4 at 3.3 eV and 3.1 at 6.4 eV.", "Light of 589 nm lies above the direct gap, so the index there is the real part of a complex one, which we haven't tested and which can change fast with the wavelength. The mean index rises by 0.2702 from 656 to 486 nm, for an Abbe number of 1.7, which doesn't count, since the crystal absorbs at or near those wavelengths.", "The mean indices, the absorption, its onsets and the efficiency are from n and k averaged over the three principal polarisations, whose permittivities are the eigenvalues of the complex tensor. The electronic permittivity is the mean of those eigenvalues in the static limit, and so needn't be the mean index squared. At 589 nm the three polarisations have indices of 0.49, 1.71 and 2.14, and coefficients 4πk/λ of 13, 2.0 and under 0.01 per μm. The onsets that are given for single polarisations are for linear ones, which needn't be these. Where the polarisations differ much, a real film or powder can be far from their mean, depending on its grains' size and orientation. Strong transitions at lower photon energies push at least one polarisation's ε₁ near or below zero there. Local fields and those transitions' lifetimes would move and weaken that resonance, so the values at this wavelength are only rough.", "Sunlight (AM1.5G) offers 21.6 mA/cm² above the band gap of 1.73 eV, of which a film 500 nm thick on a mirror, with no reflection at its front, absorbs 11.8. With only the radiative loss of a perfect absorber with that gap, a film's efficiency would be 15.3%.", "The remaining notes are on the crystal's structure and ground state.", "Where a spin is spread over several atoms, as here, the gap in r²SCAN was typically about half of HSE06's in our tests."]}, "run_times": {"this_property": ["HSE06 single point with band energies (38 atoms, 18 k-points, bands at 7 k-points, spin-polarised): 11 min on 32 vCPUs (Intel Xeon).", "r²SCAN single point with independent-particle optics, 2 runs (38 atoms, 80 k-points, spin-polarised): 2.0 min (1 k-point for the optics, 118 empty bands) and 3.0 h (181 empty bands) on 16 vCPUs.", "Together these used 54 vCPU-hours."]}}